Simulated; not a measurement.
{"formula": "FrCmSe4", "space_group": "P4/nbm", "property": "relaxed structure and formation energy", "method": {"name": "r²SCAN+rVV10", "program": "dft", "known_error": "On compounds of Pa to Cm in our tests, with or without rVV10, it missed over 50 measured formation enthalpies by 0.07 to 0.08 eV per atom and 147 volumes by 2.2% on average."}, "notes": ["DFT took every step of the relaxation. No distortion of lower symmetry was looked for, except any that an order of spins or orbitals brings, so the crystal may be unstable against one.", "The values with spin–orbit coupling rest on a further run, with no atom moved and the spins started along c. All the others leave it out. With Pa to Cm we haven't tested the coupling's effect on the formation energy against measurement, and it can differ much between functionals and between programs.", "The hull is built from a list of measured and predicted phases of these elements, in the same method. Most of those were relaxed by a learned potential and then loosely by DFT, which in a few left the potential's cell as it was.", "The density takes Cm's mass number as 247.", "Our list of phases has no other structure of this formula, so none was compared.", "Nearly all the compounds of Cm and Fr from which the hull is built are copies of like elements' compounds, so a missing competing phase is likelier than usual.", "Francium and curium have no stable isotopes, so this crystal is radioactive.", "r²SCAN+rVV10 can choose the wrong magnetic order, or give one to a crystal that really has none."], "caution": "Some of these results are doubtful; see the notes after them.", "structure": {"origin_choice": 2, "cell": {"a": 6.342, "c": 9.122}, "sites": [["Fr", "2a", 0.25, 0.25, 0], ["Cm", "2b", 0.25, 0.25, 0.5], ["Se", "8m", 0.1162, 0.8838, 0.3098]], "relaxed_in": "r²SCAN+rVV10", "before_relaxation": {"source": "a guess, made by putting other elements into another crystal's structure, with its cell estimated from like compounds, by learned potentials and a fit to DFT's volumes", "space_group": "P4/nbm", "origin_choice": 2, "cell": {"a": 6.441, "c": 9.096}, "sites": [["Fr", "2a", 0.25, 0.25, 0], ["Cm", "2b", 0.25, 0.25, 0.5], ["Se", "8m", 0.116, 0.884, 0.3083]]}}, "values": {"formation_energy_eV_per_atom": -1.305, "energy_above_hull_meV_per_atom": 0, "band_gap_eV": 0.92, "gap_is_direct": false, "least_direct_gap_eV": 1.48, "density_g_per_cm3": 7.11, "volume_Å3_per_atom": 30.58, "magnetic_order": "antiferromagnetic", "kind_of_order_is_decided_in_this_method": true, "net_moment_μB_per_formula_unit": 0.0, "formation_energy_with_spin_orbit_eV_per_atom": -1.295, "band_gap_with_spin_orbit_eV": 0.87, "dimensions_of_bonding": 3, "is_polar": false, "nearest_neighbours_Å": {"Se–Se": 2.4, "Cm–Se": 3.02, "Fr–Se": 3.76}, "neighbours": {"Fr": "8 Se at 3.76 Å", "Cm": "8 Se at 3.02 Å [CmSe₈ square antiprism]", "Se": "1 Se at 2.40 Å, 2 Cm at 3.02 Å and 2 Fr at 3.76 Å"}, "lowest_mixture_of_other_formulas": [{"formula": "Cm10Se19", "space_group": "P4_2/n", "share_of_atoms": 0.483, "formation_energy_eV_per_atom": -1.839, "structure_is_by_analogy": true}, {"formula": "Fr2Se5", "space_group": "P2_12_12_1", "share_of_atoms": 0.35, "formation_energy_eV_per_atom": -0.707, "structure_is_by_analogy": true}, {"formula": "Fr2Se3", "space_group": "Cmc2_1", "share_of_atoms": 0.167, "formation_energy_eV_per_atom": -0.955, "structure_is_by_analogy": true}], "energy_above_that_mixture_meV_per_atom": -10}, "notes_on_the_results": {"notes": ["Through its 8 Se, Cm shares edges with 4 Cm. That count leaves out Fr.", "The formation energy is relative to bcc Fr (a calculated form, as the solid has never been made), antiferromagnetic distorted double hcp Cm and trigonal Se.", "The relaxed crystal is itself among the listed phases, one built by analogy with a form of CsGdTe₄.", "The band gap is indirect, from Γ to a point near k = (0.27, 0.27, 0.03). The least direct gap lies at Γ. Here k is in the reciprocal axes of the conventional cell.", "At its size, the gap in r²SCAN+rVV10 is typically 20 to 40% too narrow, by our tests, and can be under half the real one."]}, "run_times": {"relaxation_and_ground_state": ["r²SCAN+rVV10 single point, 5 runs (12 atoms, spin-polarised): from 1.9 min (64 k-points, light settings) to 3.9 min (100 k-points) on 4 vCPUs (Intel Xeon), summing to 12 min.", "r²SCAN+rVV10 single point, 7 runs (spin-polarised): from 28 s (12 atoms, 128 k-points) to 65 s (24 atoms, 32 k-points, light settings) on 16 vCPUs, summing to 5.1 min.", "r²SCAN+rVV10 relaxation (12 atoms, 64 k-points, spin-polarised, 6 steps): 2.2 min on 16 vCPUs (Intel Xeon).", "r²SCAN+rVV10 single point with band energies, 3 runs (12 atoms, 100 k-points, spin-polarised): from 42 s (bands at 11 k-points) to 2.5 min (bands at 43 k-points) on 16 vCPUs (Intel Xeon), summing to 4.4 min.", "r²SCAN+rVV10 single point with band energies (12 atoms, 3×3×3 k-mesh, bands at 12 k-points, spin-polarised): 2.0 min on 4 vCPUs (Intel Xeon).", "r²SCAN+rVV10+SOC single point with band energies (12 atoms, 3×3×3 k-mesh, bands at 12 k-points): 2.5 min on 16 vCPUs (Intel Xeon).", "Together these used 4.7 vCPU-hours."]}}